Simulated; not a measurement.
{"subject": "Segregation of F as an interstitial to the Σ11 (113)[1-10] symmetric tilt boundary of CoSi2 (fluorite)", "series": ["Guests as interstitials at the Σ11 (113)[1-10] symmetric tilt boundary of CoSi2 (fluorite), in which the guest changes", "F as an interstitial at the grain boundaries of CoSi2 (fluorite), in which the boundary changes"], "method": "Plane-wave PAW r²SCAN, at a cutoff of 570 eV, with no spin–orbit coupling, zero-point energy or entropy. The periodic cell has 180 sites and one guest for every 0.94 nm² of the boundary, 8.4 Å from its images. Its size is fixed, and its second boundary, whose atoms are held, is 12.1 Å away. The learned potential PET-MAD proposed forms at the boundary from 66 starts. r²SCAN relaxed 8 of those forms, mostly the likeliest to be lowest. The perfect crystal, in a cell of 96 sites, was searched likewise. The potential also started the guest on the host's sites, with that atom pushed into a hole or onto the face, and in further holes. Forms that DFT found lower from those are included. Throughout, the perfect crystal included, the guest is an added atom. It may prefer another sort of site, which isn't compared here. A guest beside a vacancy wasn't tried, and a large one may lie lower there. Relaxations ran to 0.015 eV/Å, looser than the program's default, on 4 k-points with a Gaussian smearing of 0.25 eV. Each energy is a single point on 25 k-points, at a smearing of 0.15 eV, with a search for lower electronic states, extrapolated to no smearing. In those the program solves a few k-points and interpolates to the rest, which isn't its default, and the search's trials take a coarser mesh. The other cells' meshes are about as dense. The other methods are such single points on r²SCAN's lowest structures, scaled to their own volume of CoSi2: PBEsol (510 eV, lengths × 0.9993) and RPBE (510 eV, lengths × 1.0144). Neighbours are an element's atoms up to 1.25 times as far as its nearest. A Bader charge is left out where the program warned that the basins are ill-defined. A segregation energy is a form's energy less that of the guest's lowest form in the perfect crystal, so a negative one means that the boundary binds it. The perfect crystal's lowest form was also relaxed in r²SCAN in a cell of 324 sites. That changes its lowest energy by -0.10 eV in r²SCAN, and the segregation energies count from there. PBEsol and RPBE take r²SCAN's change. Whether the guest would dissolve or precipitate isn't tested.", "known_errors": "In our tests on 6 cases in conducting compounds, twice the area moved the lowest segregation energy by 0.03 eV on average (3% of the mean size, and at most 0.05 eV), and the change in the work of separation by 0.02 eV on average (2% of the mean size, and at most 0.03 eV). Harder searches on other potentials found a form over 0.05 eV lower, in the bulk or at the boundary, in 1 of 20 random cases, and on the faces in 1 of 20. The wider cells were of NiAl, RuAl and TiN, the searches were in those, ZrN and TaN, and neither had a silicide or an antisite. An added guest in a conducting compound has many forms. ", "lab_check": "Too few measurements could be compared to pass or fail our segregation energies in conducting compounds. Against the only one, a loosely measured free energy in NiAl, r²SCAN bound the guest too strongly, by 438% of the measured size.", "clean_boundary": {"method": "r²SCAN", "crystal": "fluorite", "sigma": 11, "disorientation_deg": 50.48, "energy_J_m2": 1.024, "excess_volume_A": 0.06, "work_of_separation_J_m2": 3.26, "roomiest_hole_radius_A": 2.29, "roomiest_hole_radius_in_the_bulk_A": 2.3, "repeat_in_coincidence_cells": 2, "found_by": "A search of 2,272 trials on interatomic potentials, ranked by the learned PET-MAD, varied the grains' slide, the boundary's number of atoms and its repeat, at the crystal's composition. r²SCAN relaxed the lowest candidates, and this is the lowest of those that ended soundly, or the simplest that ties with it."}, "doubts": ["Some of these results are doubtful; see the notes after them."], "in_the_perfect_crystal": [{"form": "near a site of Co, whose atom it has pushed into a hole", "r²SCAN": {"site_without_the_guest": {"neighbours": "8 Si at a mean 2.30 Å", "Voronoi_volume_A3": 10.6}, "guest_to_the_pushed_atom_A": 3.18, "guest_off_that_site_A": 0.95, "guest_to_neighbours_A": {"Si": [1.85, 1.86]}, "guest_Voronoi_volume_A3": 13.8, "largest_move_of_the_host_but_for_the_pushed_atom_A": 0.26, "guest_Bader_charge_e": -0.99}}, {"form": "interstitial", "r²SCAN": {"nearest_site_of_the_clean_cell_A": 1.36, "guest_to_neighbours_A": {"Si": [1.79, 1.79], "Co": [1.9]}, "guest_Voronoi_volume_A3": 11.8, "largest_move_of_the_host_A": 0.53, "guest_Bader_charge_e": -0.97, "above_the_lowest_eV": 1.11}}], "at_the_boundary": [{"form": "near a site of Co, whose atom it has pushed into a hole, on the plane", "such_places_per_nm2": 2.13, "r²SCAN": {"site_without_the_guest": {"neighbours": "7 Si at a mean 2.35 Å and 5 Co at a mean 2.65 Å", "Voronoi_volume_A3": 10.9}, "guest_to_the_pushed_atom_A": 4.81, "guest_off_that_site_A": 1.3, "guest_to_neighbours_A": {"Si": [1.83, 1.9]}, "guest_Voronoi_volume_A3": 12.3, "largest_move_of_the_host_but_for_the_pushed_atom_A": 0.24, "segregation_energy_eV": -1.76}}, {"form": "interstitial, on the plane", "such_places_per_nm2": 2.13, "r²SCAN": {"nearest_site_of_the_clean_cell_A": 1.96, "guest_to_neighbours_A": {"Si": [1.74]}, "guest_Voronoi_volume_A3": 12.9, "largest_move_of_the_host_A": 0.22, "segregation_energy_eV": -1.57}}, {"form": "interstitial, 0.7 Å from the plane", "such_places_per_nm2": 2.13, "r²SCAN": {"nearest_site_of_the_clean_cell_A": 1.47, "guest_to_neighbours_A": {"Si": [1.75], "Co": [2.04]}, "guest_Voronoi_volume_A3": 13.6, "largest_move_of_the_host_A": 0.4, "guest_Bader_charge_e": -0.92, "segregation_energy_eV": -0.72}}, {"form": "interstitial, 0.7 Å from the plane", "such_places_per_nm2": 2.13, "r²SCAN": {"nearest_site_of_the_clean_cell_A": 1.35, "guest_to_neighbours_A": {"Si": [1.72], "Co": [2.1, 2.6]}, "guest_Voronoi_volume_A3": 13.9, "largest_move_of_the_host_A": 0.42, "guest_Bader_charge_e": -0.93, "segregation_energy_eV": -0.59}}, {"form": "interstitial, 0.4 Å from the plane", "such_places_per_nm2": 2.13, "r²SCAN": {"nearest_site_of_the_clean_cell_A": 1.62, "guest_to_neighbours_A": {"Si": [1.79], "Co": [1.94]}, "guest_Voronoi_volume_A3": 11.0, "largest_move_of_the_host_A": 0.29, "segregation_energy_eV": -0.11}}], "lowest_form": {"segregation_energy_eV": {"r²SCAN": -1.76, "PBEsol": -1.74, "RPBE": -1.55}, "agreement": "The methods agree on the sign. In r²SCAN, PBEsol and RPBE the boundary binds the guest. They span 0.21 eV, or 12% of the largest."}, "cohesion": {"method": "The cell is parted at the weakest cut that was found for the clean boundary (others may be as weak) by 13 Å of vacuum, with a dipole correction, and relaxed. The change in the work of separation is the guest's energy on the faces less that in its lowest form at the boundary (Rice and Wang's measure), so a positive one strengthens it and a negative one embrittles it. This is ideal brittle parting, with no plasticity, and it matters only as far as the guest gathers there. r²SCAN relaxed 4 of the potential's forms on the faces.", "lab_check": "Too few measurements could be compared to pass or fail our changes to cohesion in conducting compounds. r²SCAN had the right sign for 0 of 2 guests that mechanical tests find to strengthen NiAl's boundaries, or for 2 of 2 with the guest left where the cut finds it. No other compound was checked.", "doubts": ["Some of these results are doubtful; see the notes after them."], "with_the_guest_in_its_lowest_form_on_or_just_under_either_face": {"form": "added, 0.9 Å beyond the outermost plane of a face that ends in Co and Si", "r²SCAN": {"guest_to_neighbours_A": {"Si": [1.61]}, "largest_move_of_the_host_A": 0.51, "guest_Bader_charge_e": -0.89, "change_in_work_function_eV": 0.19, "segregation_energy_eV": -3.65}, "change_in_work_of_separation_eV_per_guest": {"r²SCAN": -1.89, "PBEsol": -1.8, "RPBE": -2.06}, "at_this_coverage": {"r²SCAN": {"J_m2": -0.32, "percent_of_the_clean_work": -9.9}}, "agreement": "The methods agree on the sign. In r²SCAN, PBEsol and RPBE it lowers the work of separation of the boundary. They span 0.26 eV, or 13% of the largest."}, "with_the_guest_left_where_that_cut_finds_it": {"form": "added, 1.5 Å beyond the outermost plane of a face that ends in Co and Si, with an atom of Co pushed out of its site", "r²SCAN": {"site_without_the_guest": {"neighbours": "6 Si at a mean 2.34 Å and 4 Co at a mean 2.59 Å"}, "guest_to_the_pushed_atom_A": 6.89, "guest_off_that_site_A": 3.35, "guest_to_neighbours_A": {"Si": [1.61]}, "largest_move_of_the_host_but_for_the_pushed_atom_A": 0.26, "guest_Bader_charge_e": -0.88, "change_in_work_function_eV": 0.12, "segregation_energy_eV": -3.02}, "change_in_work_of_separation_eV_per_guest": {"r²SCAN": -1.26, "PBEsol": -1.28, "RPBE": -1.49}, "at_this_coverage": {"r²SCAN": {"J_m2": -0.22, "percent_of_the_clean_work": -6.6}}, "agreement": "The methods agree on the sign. In r²SCAN, PBEsol and RPBE it lowers the work of this parting, which isn't the easiest. They span 0.23 eV, or 15% of the largest."}, "notes_on_the_results": {"doubts": ["In a form that counts on the faces, the pushed Co atom lies 6.9 Å from the guest. So they're nearly two separate defects, which may gain more by parting further than was allowed.", "In r²SCAN, on the faces, the cell without the guest is magnetic, which may be an artefact.", "So its faces are metastable, and the value of a guest that disturbs them is unsure by up to about 0.6 eV."]}}, "structure": {"about": "The lowest form at the boundary, relaxed in r²SCAN, in Å, from the guest outwards. The boundary is normal to z.", "cell": [[9.397, 6.233, 0.0], [-5.638, 6.233, 0.0], [0.0, 0.0, 24.167]], "atoms": "F 0.00 0.00 0.00; Si -1.71 -0.64 0.00; Si 1.79 -0.64 0.01; Si -0.02 -2.42 -1.16; Co 1.95 1.85 -0.01; Si -0.03 -2.46 1.11; Si -0.03 2.27 1.48; Co -1.94 1.90 0.00; Si -0.02 2.31 -1.48; Si -1.91 0.75 -2.15; Si 1.87 0.62 2.27; Si -1.90 0.63 2.26; Si 1.87 0.68 -2.28; Co 1.84 -1.69 2.04; Co 1.88 -1.65 -2.04; Co -1.88 -1.66 2.03; Co -1.89 -1.58 -2.10; Si 0.09 -1.03 -3.24; Si -0.02 -1.10 3.28; Co -0.01 1.18 3.48; Co -0.09 1.22 -3.51; Si 1.86 3.89 -1.12; Si 1.87 3.87 1.17; Si 3.78 -2.20 -1.11; Si 3.74 -2.28 1.14; Si -3.79 -2.25 -1.12; Si -3.75 -2.34 1.11; Co -0.11 -4.58 -0.06; Si -3.79 2.20 1.42; Si -1.93 -3.88 -1.57; Si 3.79 2.19 1.44; Si -3.76 2.25 -1.45; Si 3.77 2.26 -1.46; Si -1.90 -4.02 1.50; Co -1.89 -0.45 -4.40; Co 0.00 4.56 2.08; Co 0.02 4.63 -2.08; Si 3.73 -1.01 -3.31; Si 3.73 -1.11 3.30; Si -3.76 -1.10 3.29; Si -3.88 -1.04 -3.26; Co 3.74 1.17 3.48; Si 1.87 -2.72 -4.09; Co -3.78 1.18 3.47; Co -3.69 1.22 -3.55; Si 1.87 -2.81 4.05; Co 3.71 1.28 -3.53; Si -1.89 -2.81 4.05; Si -1.90 -2.84 -4.07; Si -0.01 3.42 4.07; Si -1.90 1.73 4.73; Si 1.87 1.72 4.76; Si -0.02 3.51 -4.10; Si 1.84 1.81 -4.77; Si -1.88 1.94 -4.81; Si -0.01 0.05 5.55; Si 0.07 0.17 -5.64; Co -0.06 -2.11 -5.26; Co -0.01 -2.25 5.26; Si 5.70 -0.65 0.05; Si -5.76 -0.68 0.06; Co 5.71 1.74 -0.06; Si 5.54 0.68 -2.39; Si -5.56 0.69 -2.36; Si 5.62 0.61 2.31; Si -5.65 0.58 2.30; Co -5.64 -1.72 2.07; Co -5.70 -1.62 -2.05; Si 1.88 5.12 3.32; Co -1.88 -5.02 -3.54; Co -1.88 -5.06 3.50; Si 1.87 5.15 -3.39; Si 3.74 3.41 4.08; Si -0.01 -4.41 -4.78; Si -0.01 -4.51 4.77; Si 3.74 3.51 -4.11; Co -1.91 -6.18 -1.29; Si 3.74 0.05 5.57; Si -3.78 0.06 5.56; Si 3.74 0.17 -5.61; Co -3.72 -2.10 -5.27; Co 3.73 -2.11 -5.31; Co 3.74 -2.25 5.27; Si -3.86 0.17 -5.66; Co -3.77 -2.25 5.27; Co 1.87 3.97 5.29; Si -1.89 -1.68 6.44; Si 1.86 -1.69 6.46; Si 1.85 -1.57 -6.49; Co 1.87 4.04 -5.34; Co -1.89 0.69 -6.71; Co -1.89 0.63 6.74; Si -1.89 -1.63 -6.57; Co 1.86 0.61 6.78; Co 1.89 0.75 -6.81; Si 5.63 1.73 4.75; Si 5.62 1.83 -4.79; Si -0.02 4.55 6.45; Si -0.02 -3.24 -7.30; Si -0.02 -3.37 7.26; Si -0.02 4.67 -6.50; Si 1.86 2.86 7.27; Si -1.89 2.87 7.27; Si -0.02 1.18 7.97; Si -0.02 1.29 -8.00; Si -1.90 2.98 -7.30; Si 1.87 2.98 -7.35; Si -1.91 -6.10 -5.63; Si -1.89 -6.18 5.58; Si -5.64 -1.69 6.46; Si -5.65 -1.58 -6.50; Co 5.63 0.62 6.75; Si -3.78 -3.24 -7.31; Co 5.62 0.74 -6.79; Si -3.76 -3.36 7.26; Co -5.65 0.61 6.79; Si 3.75 1.18 7.98; Co -5.68 0.75 -6.80; Si -3.76 1.18 7.97; Si -1.90 -0.49 8.69; Si -3.77 1.30 -7.99; Si 3.75 1.31 -8.01; Si 1.87 -0.53 8.76; Si -1.91 -0.39 -8.76; Si 1.88 -0.40 -8.78; Co 1.86 -2.82 8.52; Co -1.89 -2.81 8.52; Co 1.87 -2.69 -8.58; Co -0.02 3.42 8.53; Co -1.89 -2.68 -8.59; Co -0.03 3.54 -8.57; Si -1.91 -4.93 -8.02; Si -1.90 -5.06 7.98; Co 3.75 3.41 8.53; Si 0.06 -2.26 9.70; Si 0.00 -2.12 -9.77; Co -0.03 0.16 -10.00; Co -0.05 0.03 10.02; Co 3.75 3.56 -8.60; Si 5.62 -0.49 8.70; Si 5.61 -0.41 -8.77; Si -5.65 -0.53 8.76; Si -5.65 -0.39 -8.78; Si 3.66 -2.24 9.72; Si 1.94 3.98 9.70; Si 3.73 -2.09 -9.77; Si -3.77 -2.09 -9.78; Si -3.85 -2.24 9.72; Co -3.76 0.23 -10.02; Co -3.75 0.08 10.03; Co 3.75 0.22 -10.03; Co 3.77 0.08 10.03; Si 1.86 4.11 -9.76; Si 0.01 2.30 10.51; Si -0.01 2.50 -10.57; Co -1.90 -1.66 10.79; Si -1.88 0.90 -10.93; Si 1.85 0.83 -10.96; Si 1.86 0.64 10.98; Si -1.90 0.81 10.97; Si -1.89 -3.73 -10.57; Si -1.87 -3.93 10.51; Si 1.85 -3.68 -10.68; Si 3.73 2.44 10.63; Si -3.79 2.44 10.63; Si 3.73 2.56 -10.68; Co -0.02 4.58 10.79; Co -1.91 -6.08 -10.01; Si -0.14 -0.89 -12.02; Si 5.63 0.90 -10.93; Si 5.62 0.81 10.97; Si -5.67 0.83 -10.96; Si -5.66 0.64 10.98; Co -0.09 -3.29 12.03; Co 7.47 0.03 10.02; Co 1.79 2.95 12.03; Co -1.83 3.00 12.08; Si -3.65 -0.86 -12.03; Si 3.87 -0.86 -12.03; Co -3.71 -3.23 12.08; Si 1.74 5.34 -12.02"}, "notes_on_the_results": {"doubts": ["In a form that counts at the boundary, the pushed Co atom lies 4.8 Å from the guest. So they're nearly two separate defects, which may gain more by parting further than was allowed."]}, "run_times": ["relaxations with the learned potential PET-MAD, which propose the guest's sites, 4 runs (96 to 180 atoms): 121 to 753 s each on 16 vCPUs (AMD EPYC, Intel Xeon).", "r²SCAN relaxation, 18 runs (96 to 181 atoms): 46 to 803 s each on 8 vCPUs (AMD EPYC, Intel Xeon).", "r²SCAN single point, with a search for lower electronic states, in the DFT code, 5 runs (96 to 97 atoms): 453 to 633 s each on 8 vCPUs (AMD EPYC, Intel Xeon).", "PBEsol stresses of the perfect crystal, for its lattice, in the DFT code (3 atoms): 6 s on 16 vCPUs (AMD EPYC).", "PBEsol single point, with a search for lower electronic states, in the DFT code, 2 runs (96 to 97 atoms): 263 to 292 s each on 8 vCPUs (AMD EPYC).", "RPBE stresses of the perfect crystal, for its lattice, in the DFT code (3 atoms): 6 s on 16 vCPUs (AMD EPYC).", "RPBE single point, with a search for lower electronic states, in the DFT code, 2 runs (96 to 97 atoms): 343 to 434 s each on 8 vCPUs (AMD EPYC).", "r²SCAN single point, with a search for lower electronic states, in the DFT code, 4 runs (180 to 181 atoms): 59 to 108 s each on one H200.", "r²SCAN single point, with a search for lower electronic states, in the DFT code, 10 runs (180 to 325 atoms): 66 to 201 s each on one H100.", "PBEsol single point, with a search for lower electronic states, in the DFT code, 3 runs (181 atoms): 28 to 48 s each on one H100.", "PBEsol single point, with a search for lower electronic states, in the DFT code, 2 runs (180 atoms): 31 to 43 s each on one H200.", "RPBE single point, with a search for lower electronic states, in the DFT code, 3 runs (181 atoms): 33 to 48 s each on one H100.", "RPBE single point, with a search for lower electronic states, in the DFT code, 2 runs (180 atoms): 25 to 54 s each on one H200.", "r²SCAN relaxation, 4 runs (180 to 181 atoms): 18 to 69 s each on one H200.", "r²SCAN relaxation, 7 runs (180 to 325 atoms): 18 to 45 s each on one H100."]}